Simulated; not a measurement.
{"formula": "Zr6RhZn", "space_group": "R-3", "property": "plasma frequency and Fermi velocity", "method": {"name": "r²SCAN", "program": "The DFT code and BoltzTraP2 26.3.1", "known_error": "In our tests on 28 metals, its plasma frequencies missed the measured ones by 13% in the median and were mostly too high, most of all in the magnets Fe and FeSn, at 1.7 and 2.6 times the measured."}, "notes": ["BoltzTraP2 interpolated the bands from 586 irreducible k-points. The sums over the Fermi surface are at 300 K, without spin–orbit coupling. The plasma frequency is Drude's, unscreened. All electrons are taken to have one mean free path λ, which isn't calculated. Correlations that make electrons heavier are left out."], "structure": {"cell": {"a": 7.994, "c": 8.885}, "sites": [["Zr", "18f", 0.0085, 0.2412, 0.2348], ["Rh", "3a", 0, 0, 0], ["Zn", "3b", 0, 0, 0.5]], "relaxed_in": "r²SCAN", "starting_structure": "a calculated one from the Alexandria database"}, "values": {"plasma_frequency_eV": 3.17, "rms_fermi_velocity_1e5_m_per_s": 2.69, "resistivity_times_mean_free_path_1e-16_ohm_m2": 14.4, "lowest_plasma_frequency_eV": 3.17, "highest_plasma_frequency_eV": 3.18, "resistivity_times_mean_free_path_along_best_axis_1e-16_ohm_m2": 14.4, "resistivity_times_mean_free_path_along_worst_axis_1e-16_ohm_m2": 14.4}, "ground_state": {"method": "r²SCAN", "program": "dft", "energy_above_hull_meV_per_atom": 84, "magnetic_order": "none"}, "notes_on_the_results": {"notes": ["The plasma frequency is 3.17 eV in the ab plane and 3.18 along c, with a root mean square of 3.17. On their own k-mesh, these sums have 1.09 states per eV and atom at the Fermi level."]}, "run_times": {"this_property": ["r²SCAN single point with band energies (8 atoms, 275 k-points, bands at 78 k-points): 17 s on 4 vCPUs (AMD EPYC).", "r²SCAN single point with band energies, 4 runs (8 atoms, 275 k-points): from 12 s (bands at 250 k-points) to 16 s (bands at 586 k-points) on 16 vCPUs (AMD EPYC), summing to 54 s.", "BoltzTraP2, band interpolation and Boltzmann transport, 3 runs (8 atoms, 7 bands): from 3 s (78 irreducible k-points) to 4 s (586 irreducible k-points) on 4 vCPUs (AMD EPYC), summing to 10 s.", "Together these used 16 vCPU-minutes."]}}